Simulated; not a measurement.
{"material": "anatase TiO₂ with 1 Si for Ti in 8 formula units, stress-free", "wanted": "its permittivity, soft modes and gap, as a capacitor's dielectric", "series": ["anatase TiO₂ with 1 M for Ti in 8 formula units, stress-free: M changes", "anatase TiO₂ with n times 1 Si for Ti, in the lowest arrangement found, stress-free: the share changes", "anatase TiO₂ with n times 1 Si for Ti, with its cations in a quasi-random order, stress-free: the share changes"], "method": "Plane-wave PAW DFT in VASP 6.6.1 (a patched build, r10), at 0 K and without spin, in a neutral periodic cell, Ti₇SiO₁₆. It has a cutoff of 600 eV, mostly the GW potentials, a correction for Pulay stress, and 8 k-points, moved a quarter of a step off Γ. The learned potential PET-MAD searched for distortions from 34 shaken starts, and PBEsol relaxed its lowest minimum. Each functional relaxed the atoms and the lattice itself, and went on downhill wherever a vibration at Γ was unstable, alone or with a strain, whose stiffness was taken from the learned potential. So only distortions with this cell's period were tried. Force constants are by central differences: along all 69 directions in PBEsol, and along the soft and polar ones (14 in r²SCAN+rVV10 and 16 in the LDA) in the others, with PBEsol's between the rest. Optical permittivities and Born charges are by perturbation theory, which VASP doesn't have for meta-GGAs. So each permittivity that is labelled r²SCAN+rVV10 has that functional's structure and forces, but PBEsol's optical part and Born charges on that structure. For fields of 1 MV/cm, the atoms are relaxed at fixed strain under the field's forces on their zero-field Born charges, with the symmetry that the field leaves. Gaps are on a finer mesh through Γ. A hybrid's is for the r²SCAN+rVV10 structure, as PBEsol's gap there plus the hybrid's change from it on a coarse mesh. The dielectric-dependent hybrid is PBE0 with its share of exact exchange set to 1 over PBEsol's mean optical permittivity there.", "definitions": "Permittivities are relative and at fixed strain, for one domain with classical ions at 0 K, and have no part from moving walls, hopping defects or carriers. a, b and c are the conventional axes of the ideal anatase structure, as this cell deforms them. Where it shears them, values along a, b and c are along the three perpendicular directions that lie nearest to them. A mean is a third of the trace. A numerical range is for every force constant being 0.1 eV/Å² stiffer or softer, and a permittivity is given as over a value where a direction that carries a dipole is too flat to resolve. The permittivity between two fields is the change in electric displacement over the change in field, each applied to the relaxed cell. An axis's soft mode is the lowest transverse vibration that gives at least a tenth of the ions' permittivity along it, or else the one that gives most. Where several give about a tenth, a slight change in the forces can change which that is. A negative frequency is an imaginary one. A polar distortion is one that allows a polarisation which the ions on their ideal sites wouldn't, and may be only a dopant's off-centring. Shifts are from the nearest ideal sites, less the anions' mean shift. Their polarisation has no part from the electrons, and includes that of the atoms that move around a dopant or vacancy, which isn't ferroelectricity. Space groups hold within 0.012 Å, and coordinations are Hoppe's effective ones. A cell's framework is the bonds of the cations on Ti's sites, up to 1.3 times each one's mean length. The cell counts as its phase while it keeps most of the ideal framework's bonds, gains few others, and keeps roughly its shape, so it may be tilted, distorted, or rebuilt around a dopant.", "known_errors": ["Against measurements, where the first method is judged by marks that were set beforehand. In these checks alone, a cell with any polar distortion counts as having a 1/ε of 0, since none of the measured crystals is ferroelectric.", "1/ε of rutile, anatase, SnO₂ and GeO₂ at room temperature, in r²SCAN+rVV10, PBEsol and the LDA: 7 values are off by a mean 27%, 31% and 21%, or with signs −23%, −31% and −19% (mark 20%). That misses.", "1/ε of rutile, titanates and BaZrO₃ under 50 K, in r²SCAN+rVV10, PBEsol and the LDA: 6 values are off by a mean 32%, 49% and 31%, or with signs −27%, −49% and −2.7% (mark 20%). That misses.", "1/ε between undoped oxides or their axes, in r²SCAN+rVV10, PBEsol and the LDA: 20 changes are off by 23%, 24% and 26% of their mean size (mark 50%); the sign is right in 20, 20 and 20 of 20 (mark 80%). That passes. Scored again afterwards, with each polar cell's own permittivity: 20 changes are off by 24%, 26% and 26% of their mean size; the sign is right in 20, 19 and 20 of 20.", "1/ε with doping or alloying, in rutile, perovskites and MgO, where Al in rutile has only a sign, in r²SCAN+rVV10, PBEsol and the LDA: 7 changes are off by 132%, 122% and 136% of their mean size (mark 50%); the sign is right in 8, 5 and 7 of 10 (mark 80%). That misses. Scored again afterwards, with each polar cell's own permittivity: 7 changes are off by 62%, 72% and 63% of their mean size; the sign is right in 8, 6 and 7 of 10.", "SrTiO₃'s permittivity between ±1 MV/cm at room temperature, from a fit that is probably extrapolated, and which of two directions in rutile a field lowers more, in r²SCAN+rVV10, PBEsol and the LDA: 1 value is off by 39%, 54% and 17%, or with signs 39%, 54% and 17% (mark 30%); the sign is right in 1, 1 and 1 of 1 (mark 100%). That misses.", "Undoped oxides' soft modes at room temperature, in r²SCAN+rVV10, PBEsol and the LDA: 11 values are off by a mean 17%, 27% and 15%, or with signs −14%, −27% and −9% (mark 15%). That misses.", "Undoped oxides' lattice constants at room temperature, in r²SCAN+rVV10, PBEsol and the LDA: 12 values are off by a mean 0.2%, 0.3% and 1.2%, or with signs −0.2%, −0.3% and −1.2% (mark 0.5%). That passes.", "Undoped oxides' optical permittivity, which for the first method is PBEsol's on its structure, in r²SCAN+rVV10, PBEsol and the LDA: 7 values are off by a mean 15%, 16% and 15%, or with signs 15%, 16% and 15% (mark 10%). That misses.", "Undoped oxides' gaps, mostly optical ones, in HSE06, the dielectric-dependent hybrid, r²SCAN+rVV10, PBEsol and the LDA: 18 values are off by a mean 8%, 6%, 29%, 42% and 40%, or with signs −2.6%, 3.0%, −29%, −42% and −40% (mark 10%); 11 changes are off by 38%, 20%, 38%, 48% and 43% of their mean size (mark 50%); the sign is right in 10, 11, 10, 9 and 10 of 11 (mark 80%). That passes.", "A ferroelectric cell's permittivity is that of one frozen domain. So a dopant or strain that makes it more polar can lower it here, and yet raise it at room temperature, by bringing the Curie point nearer. No such permittivity has a check against measurements.", "A finer k-mesh moved a soft mode's force constant by up to 0.1 eV/Å² in rutile, anatase and SrTiO₃, which is about 3% of a permittivity of 100, and 30% of one of 1,000. Equivalent axes can differ by as much. Four cases were repeated whole on finer meshes, which moved their gaps by under 1%.", "In the first 63 repeats in Quantum ESPRESSO, with other potentials, PBEsol's 1/ε differed by a median 3%. Soft crystals differed more: KTaO₃'s permittivity was about 330 here and 2,500 there, and BaO's 109 and 75.", "A doped cell is one arrangement, and not an average over them. So the arrangement, and the cell's shape, can decide the sign of a change, and of a trend with the share.", "The learned potential slightly favours polar forms. Of the first 135 cells that were searched again from another seed, two ended lower, by 1 and 4 meV per formula unit. "], "static_permittivity_along_a_b_c": {"r²SCAN+rVV10": [43.0, 43.0, 23.8], "PBEsol": [45.6, 45.6, 25.2], "LDA": [39.4, 39.4, 23.8]}, "mean_static_permittivity": {"r²SCAN+rVV10": 36.6, "PBEsol": 38.8, "LDA": 34.2}, "optical_permittivity_along_a_b_c": {"PBEsol on the r²SCAN+rVV10 structure": [6.41, 6.41, 6.04], "PBEsol": [6.4, 6.4, 6.03], "LDA": [6.42, 6.42, 6.03]}, "along b (the most polarisable axis in PBEsol)": {"static_permittivity's_numerical_range": {"r²SCAN+rVV10": [42.4, 43.6], "PBEsol": [44.9, 46.4], "LDA": [38.9, 39.9]}, "permittivity_between_fields_of_±1_MV_per_cm": {"r²SCAN+rVV10": 42.8, "PBEsol": 45.5, "LDA": 39.3}, "polarisation_gained_in_each_field_uC_per_cm2": {"r²SCAN+rVV10": [3.7, 3.7], "PBEsol": [3.94, 3.94], "LDA": [3.39, 3.39]}, "energy_stored_in_each_field_J_per_cm3": {"r²SCAN+rVV10": [1.83, 1.83], "PBEsol": [1.96, 1.96], "LDA": [1.69, 1.69]}}, "soft_mode_along_a_b_c_per_cm": {"r²SCAN+rVV10": [273, 273, 240], "PBEsol": [260, 260, 231], "LDA": [264, 264, 236]}, "its_share_of_the_ions'_permittivity": {"r²SCAN+rVV10": [0.31, 0.31, 0.11], "PBEsol": [0.29, 0.29, 0.12], "LDA": [0.26, 0.26, 0.1]}, "the_cell's_lowest_and_highest_optical_vibration_per_cm": {"PBEsol": [70, 827]}, "gap_eV": {"r²SCAN+rVV10": 2.18, "PBEsol": 1.81, "LDA": 1.77, "HSE06": 3.34, "dielectric-dependent hybrid": 3.23}, "dielectric-dependent_hybrid's_share_of_exact_exchange": 0.159, "space_group": {"r²SCAN+rVV10": "P-42m", "PBEsol": "P-42m", "LDA": "P-42m"}, "a_b_c_A": {"r²SCAN+rVV10": [3.731, 3.731, 9.452], "PBEsol": [3.728, 3.728, 9.486], "LDA": [3.701, 3.701, 9.406]}, "angles_deg": {"r²SCAN+rVV10": [90.0, 90.0, 90.0], "PBEsol": [90.0, 90.0, 90.0], "LDA": [90.0, 90.0, 90.0]}, "volume_per_formula_unit_A3": {"r²SCAN+rVV10": 32.9, "PBEsol": 32.97, "LDA": 32.2}, "mean_polar_shift_of_Ti_along_a_b_c_A": {"r²SCAN+rVV10": [0.0, 0.0, 0.0], "PBEsol": [0.0, 0.0, 0.0], "LDA": [0.0, 0.0, 0.0]}, "what_explains_them_in_r²SCAN+rVV10": {"by_element": {"Ti": {"mean_bond_A": 1.94, "shortest_bond_A": 1.915, "coordination": 5.9, "largest_shift_A": 0.07, "mean_PBEsol_born_charge_along_a_b_c_e": [6.26, 6.26, 5.57]}, "Si": {"mean_bond_A": 1.801, "shortest_bond_A": 1.775, "coordination": 6.0, "largest_shift_A": 0.0, "mean_PBEsol_born_charge_along_a_b_c_e": [4.88, 4.88, 4.4]}, "O": {"largest_shift_A": 0.19, "mean_PBEsol_born_charge_along_a_b_c_e": [-3.04, -3.04, -2.71]}}, "framework's_bonds": {"ideal": 48, "lost": 0, "new": 0}, "valence_edge": {"over_the_mean_potential_at_the_oxygen_cores_eV": 122.77, "elements'_shares": {"O": 0.95, "Ti": 0.05}}, "conduction_edge": {"over_the_mean_potential_at_the_oxygen_cores_eV": 124.96, "elements'_shares": {"Ti": 0.98}}}, "changes": {"from": "anatase TiO₂, stress-free", "1000 over the mean static permittivity": {"r²SCAN+rVV10": 6.3, "PBEsol": 6.5, "LDA": 6.9, "methods_agree_on_the_sign": "yes"}, "the permittivity between fields of ±1 MV/cm along the most polarisable axis": {"r²SCAN+rVV10": -14.5, "PBEsol": -17.1, "LDA": -13.8, "methods_agree_on_the_sign": "yes"}, "the gap, in eV": {"r²SCAN+rVV10": -0.37, "PBEsol": -0.33, "LDA": -0.34, "HSE06": -0.35, "dielectric-dependent hybrid": -0.27, "methods_agree_on_the_sign": "yes"}}, "r²SCAN+rVV10_structure": {"cell_A": [[3.731, 3.731, 0.0], [3.731, -3.731, 0.0], [0.0, 0.0, -9.452]], "fractional_positions": {"Ti": "0.0000 0.5000 0.5000; 0.2520 0.2480 0.2573; 0.0000 0.0000 0.0000; 0.2520 0.7520 0.7427; 0.7480 0.2480 0.7427; 0.7480 0.7520 0.2573; 0.5000 0.5000 0.0000", "Si": "0.5000 0.0000 0.5000", "O": "0.0000 0.5000 0.2969; 0.0000 0.5000 0.7031; 0.0000 0.0000 0.7890; 0.5000 0.0000 0.3122; 0.2520 0.2480 0.0455; 0.2601 0.2399 0.4682; 0.5000 0.0000 0.6878; 0.0000 0.0000 0.2110; 0.2601 0.7601 0.5318; 0.2520 0.7520 0.9545; 0.5000 0.5000 0.7890; 0.7399 0.2399 0.5318; 0.7480 0.7520 0.0455; 0.7399 0.7601 0.4682; 0.7480 0.2480 0.9545; 0.5000 0.5000 0.2110"}}, "run_times": ["a search with the learned potential PET-MAD (24 atoms): 51 s on 16 vCPUs (Intel Xeon).", "PBEsol relaxation in VASP, 2 runs (24 atoms): 120 to 217 s each on 16 vCPUs (AMD EPYC).", "PBEsol forces on displaced atoms in VASP (24 atoms): 650 s on 16 vCPUs (Intel Xeon).", "r²SCAN+rVV10 relaxation in VASP (24 atoms): 724 s on 16 vCPUs (AMD EPYC).", "PBEsol permittivity and Born charges by perturbation theory in VASP, 2 runs (24 atoms): 479 to 1,566 s each on 16 vCPUs (AMD EPYC, Intel Xeon).", "r²SCAN+rVV10 forces on displaced atoms in VASP (24 atoms): 926 s on 16 vCPUs (AMD EPYC).", "r²SCAN+rVV10 relaxation under constant forces in VASP (24 atoms): 580 s on 16 vCPUs (AMD EPYC).", "r²SCAN+rVV10 levels on a fine mesh in VASP (24 atoms): 531 s on 16 vCPUs (AMD EPYC).", "PBEsol relaxation under constant forces in VASP (24 atoms): 152 s on 16 vCPUs (AMD EPYC).", "PBEsol levels on a fine mesh in VASP, 2 runs (24 atoms): 208 to 321 s each on 16 vCPUs (AMD EPYC, Intel Xeon).", "LDA relaxation in VASP (24 atoms): 217 s on 16 vCPUs (Intel Xeon).", "LDA forces on displaced atoms in VASP, 3 runs (24 atoms): 68 to 250 s each on 16 vCPUs (AMD EPYC, Intel Xeon).", "LDA permittivity and Born charges by perturbation theory in VASP (24 atoms): 715 s on 16 vCPUs (AMD EPYC).", "LDA relaxation under constant forces in VASP (24 atoms): 124 s on 16 vCPUs (AMD EPYC).", "LDA levels on a fine mesh in VASP (24 atoms): 151 s on 16 vCPUs (Intel Xeon).", "HSE06 single point in VASP (24 atoms): 437 s on 32 vCPUs (Intel Xeon).", "dielectric-dependent hybrid single point in VASP (24 atoms): 614 s on 32 vCPUs (Intel Xeon)."]}